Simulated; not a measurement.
{"formula": "C8H9ClO2", "space_group": "Pnma", "property": "refractive index and optical absorption", "method": {"name": "r²SCAN+rVV10 by independent particles, moved to HSE06's gap, without excitons, local fields, phonons or spin–orbit coupling", "program": "dft", "known_error": "In our tests on three crystals of molecules or rare-gas atoms the refractive index was 6 to 9% too high, partly because their relaxed cells are denser than the measured ones."}, "notes": ["Local fields, which are strong in a molecule or a molecular ion, would lower the index most along its bonds, and can halve the birefringence, though they hardly changed a carbonate's.", "The onsets rest on HSE06's gap, which is too narrow in such crystals, and leave out excitons, which lower a real edge and so take back much of that error, or reverse it. In our two tests, that gap lay 0.3 and 0.4 eV above the measured edge of absorption.", "The remaining notes are on the crystal's structure and ground state.", "In a crystal of molecules, the gap in r²SCAN+rVV10 was typically 35 to 45% narrower than by G₀W₀ in our tests."], "structure": {"cell": {"a": 11.882, "b": 13.297, "c": 4.756}, "sites": [["C", "4c", 0.0804, 0.25, 0.1119], ["C", "4c", 0.4158, 0.25, 0.8026], ["C", "8d", 0.0411, 0.1587, 0.0134], ["C", "8d", 0.0416, 0.6599, 0.1953], ["C", "8d", 0.1614, 0.5618, 0.4907], ["H", "4c", 0.3533, 0.25, 0.9677], ["H", "8d", 0.0702, 0.0874, 0.0948], ["H", "8d", 0.1321, 0.5938, 0.689], ["H", "8d", 0.1781, 0.0182, 0.5177], ["H", "8d", 0.238, 0.6004, 0.4227], ["O", "8d", 0.0763, 0.5678, 0.2805], ["Cl", "4c", 0.1841, 0.25, 0.3722]], "relaxed_in": "r²SCAN+rVV10", "starting_structure": "a measured one from the Crystallography Open Database"}, "values": {"refractive_index_at_long_wavelengths": 1.75, "electronic_permittivity": 3.06, "refractive_index_at_589_nm": 1.79, "refractive_index_at_589_nm_by_polarisation": {"along a": 1.75, "along b": 1.89, "along c": 1.74}, "birefringence_at_long_wavelengths": 0.127, "birefringence_at_589_nm": 0.145, "abbe_number": 25, "onset_of_direct_absorption_at_1_per_μm_eV": 4.85, "onset_above_band_gap_eV": 0.23, "onset_of_direct_absorption_at_10_per_μm_eV": 5.05, "direct_absorption_at_589_nm_per_μm": 0, "efficiency_of_an_ideal_solar_cell_0.5_μm_thick_by_direct_absorption_percent": 0.0}, "ground_state": {"method": "r²SCAN+rVV10", "program": "dft", "energy_above_hull_meV_per_atom": 241, "magnetic_order": "none"}, "notes_on_the_results": {"notes": ["Every transition is moved up by 0.81 eV, which makes the least direct gap 4.77 eV, as in HSE06. The band gap in HSE06 is 4.62 eV, and without phonons nothing is absorbed between the two.", "The transition across r²SCAN+rVV10's least direct gap, at Γ, is forbidden or nearly so: its Kane energy 2|p|²/m is under 0.01 eV. The first transition at that point whose mean Kane energy is 1 eV or more lies 0.12 eV higher.", "Some polarisation reaches 1 per μm at 4.83 eV, and at 4.97 eV all of them do, a spread of 0.14 eV. By axis, it is first reached at 4.83 eV along a, 4.97 eV along b and 4.92 eV along c.", "Up to 12 eV, the mean ε₂, smoothed by 0.1 eV, has peaks of 6.9 at 5.2 eV, 4.9 at 6.0 eV, 1.2 at 6.8 eV and 1.9 at 10.3 eV.", "The remaining notes are on the crystal's structure and ground state.", "Its volume ends 5% smaller than in the measured structure from which it began. The calculation leaves out thermal and zero-point expansion."]}, "run_times": {"this_property": ["HSE06 single point with band energies (80 atoms, 8 k-points, bands at 4 k-points): 41 s on 32 vCPUs (Intel Xeon).", "r²SCAN+rVV10 single point with independent-particle optics (80 atoms, 24 k-points, 12-point k-mesh for the optics, 306 bands, k·p interpolation between the k-points): 65 s on 16 vCPUs (Intel Xeon).", "r²SCAN+rVV10 single point with independent-particle optics (80 atoms, 24 k-points, 1 k-point for the optics, 118 empty bands): 17 s on 16 vCPUs (AMD EPYC).", "Together these used 44 vCPU-minutes."]}}